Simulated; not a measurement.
{"formula": "MnSc2VO6", "space_group": "P1", "property": "magnetic ordering temperature, exchange couplings and magnons", "method": {"name": "r²SCAN+U (U = 1.7 eV on Mn and 1 eV on V) fit to collinear orders' energies, with a classical Monte Carlo", "program": "The DFT code and UppASD 6.0.2", "known_error": "On oxides and fluorides with a U it was mostly too low, and came within a quarter of the measured ordering temperature for 7 of 9 in our first test but only 1 of 11 in a second, where it gave 0.1 to 2 times the measured one, and it was far too high for a ferromagnetic iodide."}, "notes": ["These values belong to the calculated collinear order, which may well not be the real one, and another order would have others.", "The couplings are from the energies of collinear orders, with the relaxed crystal held. 27 runs were made, in cells of up to 20 atoms. The k-meshes have 48 to 100 points.", "The model leaves out anisotropy, which can hold a collinear order against a small gain.", "The Curie–Weiss temperature is much rougher than an ordering temperature, and can have the wrong sign where couplings compete.", "A coupling's neighbours are the number of such pairs that an atom of its first site has, on average.", "With a U the couplings and magnons may still be too strong. Classical spins order too low, which can hide that in the temperature.", "The remaining notes are on the crystal's structure and ground state.", "In our tests on oxides, the gap in r²SCAN with a U missed measured ones by 0.5 eV on average, and was about as often too wide as too narrow.", "r²SCAN+U can choose the wrong magnetic order, or give one to a crystal that really has none."], "caution": "Some of these results are doubtful; see the notes after them.", "structure": {"cell": {"a": 5.204, "b": 5.241, "c": 5.567, "alpha": 61.95, "beta": 62.65, "gamma": 60.47}, "sites": [["Mn", "1a", 0, 0, 0], ["Sc", "1a", 0.2139, 0.2097, 0.3533], ["Sc", "1a", 0.7119, 0.7239, 0.8461], ["V", "1a", 0.5074, 0.5161, 0.4639], ["O", "1a", 0.1297, 0.788, 0.6538], ["O", "1a", 0.3194, 0.6021, 0.1805], ["O", "1a", 0.4046, 0.1402, 0.659], ["O", "1a", 0.5982, 0.9034, 0.1695], ["O", "1a", 0.7659, 0.4277, 0.6476], ["O", "1a", 0.8923, 0.3235, 0.1731]], "relaxed_in": "r²SCAN+U (U = 1.7 eV on Mn and 1 eV on V)", "starting_structure": "a calculated one from the Alexandria database"}, "values": {"neel_temperature_K": null, "mean_field_temperature_K": null, "curie_weiss_temperature_K": 16, "model_keeps_the_order": false, "magnon_bandwidth_meV": null, "mean_spins_with_what_they_induce_μB": {"Mn": 5.0, "V": 1.0}, "chief_couplings": [{"pair": "Mn–V", "distance_Å": 3.68, "neighbours": 1, "spins": "parallel", "J_meV": 8.8}, {"pair": "Mn–V", "distance_Å": 3.72, "neighbours": 1, "spins": "opposed", "J_meV": 1.0}, {"pair": "Mn–V", "distance_Å": 3.77, "neighbours": 1, "spins": "parallel", "J_meV": -3.3}, {"pair": "Mn–V", "distance_Å": 3.92, "neighbours": 1, "spins": "parallel", "J_meV": 10.1}, {"pair": "Mn–V", "distance_Å": 3.92, "neighbours": 1, "spins": "opposed", "J_meV": -5.1}, {"pair": "Mn–V", "distance_Å": 3.95, "neighbours": 1, "spins": "parallel", "J_meV": 5.1}, {"pair": "Mn–Mn", "distance_Å": 5.57, "neighbours": 2, "spins": "opposed", "J_meV": -0.8}, {"pair": "Mn–Mn", "distance_Å": 5.57, "neighbours": 2, "spins": "parallel", "J_meV": -0.46}, {"pair": "V–V", "distance_Å": 5.57, "neighbours": 2, "spins": "opposed", "J_meV": 0.6}]}, "ground_state": {"method": "r²SCAN+U", "program": "dft", "energy_above_hull_meV_per_atom": 46, "magnetic_order": "antiferromagnetic"}, "notes_on_the_results": {"notes": ["They are fitted to E = −Σ J e·e over pairs of unit vectors, so a positive J favours parallel spins. There are 16 couplings, out to 5.6 Å, which take in those of longer bonds. Of the couplings, 7 are too small to tell from none, and taken as none. The fit misses the energies by 0.24 meV per spin, where those energies span 25 meV per spin. With only 7 of the couplings it misses by 0.49, so the others may be standing in for something else, and the results are rough.", "All of one atom's couplings add up to: Mn +25.4, V +23.6 meV. In such a sum each counts as positive where it favours this order. In the model, parallel spins lie 4.2 meV per spin above this order, with the structure held.", "Cooled in UppASD, the model ends in a spiral or canted state, 0.51 meV per spin below this order. That gain is 4.0% of the cooled state's energy. In that state the Mn–V pairs at 3.77 Å that are parallel in this order have a mean cosine of −0.23, and the Mn–V pairs at 3.95 Å that are parallel in this order have a mean cosine of +0.66.", "In a classical Monte Carlo (UppASD) the cooled state orders at 45 K, against 98 K in mean field. Since that state isn't the collinear order that was calculated, neither of its temperatures is given as a value.", "With the same couplings, quantum spins that all had one S would have mean-field and Curie–Weiss temperatures (S + 1)/S times as large as these classical ones. But the model's moments differ in size, and if the real spins do too, no such factor holds."]}, "run_times": {"this_property": ["r²SCAN+U single point, 25 runs (20 atoms, spin-polarised): from 16 s (48 k-points) to 30 s (60 k-points) on 16 vCPUs (AMD EPYC), summing to 8.8 min.", "r²SCAN+U single point, 2 runs (10 atoms, 100 k-points, spin-polarised): 29 to 34 s each on 4 vCPUs (AMD EPYC).", "UppASD, classical Heisenberg Monte Carlo temperature scan with the model's ground state (4 spins and 18 couplings per cell, supercells of some thousands of spins): 57 s on 16 vCPUs (Intel Xeon).", "Together these used 2.7 vCPU-hours."]}}